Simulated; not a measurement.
{"formula": "AgCoPtO4", "space_group": "Imma", "property": "surface energy and band edges", "of": {"face": "(1 0 1)", "termination": "half a plane of Co, with Ag at 0.75 Å beneath it as cut"}, "method": {"name": "r²SCAN+U (U = 2.3 eV on Co) on a slab, with HSE06 for the band edges that are marked so", "program": "dft", "known_error": "In our tests on ten faces, ionisation energies were on average 0.4 eV off in HSE06 and 0.8 in r²SCAN, and up to 1.1 and 1.7 too low (MgO), and seven faces' affinities 0.3 and 0.4 eV off on average, and up to 0.9 and 1.2; the surface energy is untested. No slab in those tests had a U."}, "notes": ["The slab has no spin, so any moment that Co would take up at the face is left out.", "The band edges are the crystal's own, and leave out the face's states in the gap.", "The cut leaves half of one plane on each side, and a face that ends in a whole plane can have very different values.", "The cut breaks 9.0 Co–O (1.92 to 1.94 Å) and 6.0 Ag–O (2.27 Å) bonds per nm², for the two new faces together.", "With a U, the d or f electrons at a face may have several states, and no other was sought.", "The slab is bare and stoichiometric. A learned potential (PET-OMat) chose its cut and starting positions, from which r²SCAN+U relaxed it, with its middle held. A reconstruction may have been missed.", "The values leave out spin–orbit coupling.", "The remaining notes are on the crystal's structure and ground state.", "r²SCAN+U puts Cu's and Ag's filled d levels too high, so such a compound's gap is typically 0.8 to 1.5 eV too narrow, and can close."], "caution": "Some of these results are doubtful; see the notes after them.", "structure": {"cell": {"a": 5.795, "b": 6.385, "c": 8.645}, "sites": [["Ag", "4e", 0, 0.25, 0.6561], ["Co", "4c", 0.25, 0.25, 0.25], ["Pt", "4a", 0, 0, 0], ["O", "8h", 0, 0.0546, 0.2328], ["O", "8i", 0.2186, 0.25, 0.0265]], "relaxed_in": "r²SCAN+U (U = 2.3 eV on Co)", "starting_structure": "a calculated one from the Alexandria database", "slab": {"atoms": 140, "thickness_A": 24.1, "surface_cell": {"a": 6.1, "b": 10.9, "gamma": 93.0}}}, "values": {"surface_energy_J_per_m2": 1.54, "ionisation_energy_eV": 4.63, "electron_affinity_eV": 3.31, "ionisation_energy_hse06_eV": 5.08, "electron_affinity_hse06_eV": 2.69, "gap_at_face_eV": 0.1, "filled_surface_states_above_valence_top_eV": 0.46, "empty_surface_states_below_conduction_bottom_eV": 0.75, "tensile_surface_stress_averaged_over_directions_N_per_m": -0.1, "outer_atoms_move_out_from_slab_middle_A": {"Co": -0.22}}, "ground_state": {"method": "r²SCAN+U", "program": "dft", "energy_above_hull_meV_per_atom": 57, "magnetic_order": "none"}, "notes_on_the_results": {"notes": ["The band edges in HSE06 rest on its gap for the crystal, of 2.39 eV. If this gap lies between the filled and the empty d levels of Co, HSE06 may overstate it, since in pyrite it sets such levels over 1 eV farther apart than GW does (Zhang and Jiang, 2021, Front. Chem. 9, 747972).", "Another cut of this face, which the learned potential puts about as low or lower, wasn't calculated to the end or failed a check."]}, "run_times": {"this_property": ["The learned potential PET-OMat, first guess at the structure, which DFT may not use (14 atoms): 7 s on 4 vCPUs (AMD EPYC).", "The learned potential PET-OMat, screening and relaxations of candidate slabs, 3 runs (at most 128 atoms): from 2.0 min (1 face) to 7.8 min (12 faces) on 16 vCPUs (Intel Xeon), summing to 12 min.", "r²SCAN+U single point, 23 runs: from 13 s (28 atoms, 128 k-points) to 7.3 min (140 atoms, 45 k-points, cell with vacuum) on 16 vCPUs, summing to 50 min.", "r²SCAN+U single point, 4 runs: from 9 s (14 atoms, 80 k-points) to 21 s (28 atoms, 48 k-points) on 4 vCPUs, summing to 54 s.", "r²SCAN+U relaxation in a fixed cell, 7 runs (cell with vacuum): from 44 s (84 atoms, 4 k-points, 6 steps) to 7.6 min (140 atoms, 24 k-points, 5 steps) on 16 vCPUs, summing to 23 min.", "HSE06 single point with band energies (14 atoms, 5×5×5 k-mesh, bands at 5 k-points): 25 s on 16 vCPUs (AMD EPYC).", "r²SCAN+U single point with band energies, 2 runs (14 atoms, bands at 1 k-point): 7 s (5×5×5 k-mesh) and 7 s (48 k-points) on 4 vCPUs.", "r²SCAN+U single point with band energies, 2 runs (140 atoms, cell with vacuum): 7.1 min (15 k-points, bands at 17 k-points) and 12 min (16 k-points, bands at 16 k-points) on 16 vCPUs (Intel Xeon).", "HSE06 single point, 3 runs (84 atoms, cell with vacuum): from 2.8 min (4 k-points) to 11 min (8 k-points) on 16 vCPUs, summing to 20 min.", "Together these used 33 vCPU-hours.", "These runs were for 6 cuts of its faces together."]}}